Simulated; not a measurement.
{"formula": "Pd6AuSb", "space_group": "P-6m2", "property": "orbital make-up of the electronic states", "method": {"name": "r²SCAN, with Löwdin's projections of the states", "program": "our DFT code", "known_error": "In our tests on 61 crystals, our DFT code and VASP agreed within 0.05 eV on a centre and 1 point on a share nine times in ten, but another choice of orbitals often changes a share by 10 to 60% of itself, and typically moves a centre by 0.1 eV, or by 0.3 for an early metal's d and 0.7 for a metal's p."}, "notes": ["Our DFT code projects the states on free atoms' orbitals, made orthogonal by Löwdin's method, and our own script averages over energy, so counts and shares are approximate.", "A shell's centre is the mean energy of the middle 80% of its filled states, over all its element's atoms, and its marks are the means around their 10% and 90% points. Its count includes its share of the bonds, so a formally empty shell has one too.", "Energies are from the Fermi level, and states are counted down to −12 eV, or −17 for Sb 5s and Sb 5p. A shell may have gaps between its marks, so its centre is a mean and needn't be a level. Weight in a distant band can pull a mark far out, and the centre too.", "Densities of states are of both spins, and are converged to about 5%, except beside narrow peaks and in dips. Those at the Fermi level are averaged over about 0.1 eV, so beside a steep edge they take in its tail.", "The rest of the states lies in shells that aren't named, such as most elements' outer s, or in no orbital, as between the atoms. Most metals' empty p shells aren't projected on, so their neighbours' counts and shares take in part of that weight.", "These states are calculated without spin–orbit coupling, which would split Au 5d and Sb 5p."], "values": {"filled_shells": {"Pd 4d": {"electrons_per_atom": 9.4, "centre_eV": -2.45, "lower_mark_eV": -4.7, "upper_mark_eV": -0.6}, "Au 5d": {"electrons_per_atom": 9.7, "centre_eV": -4.0, "lower_mark_eV": -5.4, "upper_mark_eV": -1.3}, "Sb 5s": {"electrons_per_atom": 1.6, "centre_eV": -10.03, "lower_mark_eV": -11.1, "upper_mark_eV": -2.1}, "Sb 5p": {"electrons_per_atom": 3.0, "centre_eV": -4.72, "lower_mark_eV": -6.2, "upper_mark_eV": -1.6}}, "states_at_the_fermi_level_per_eV_per_atom": 0.48, "mean_states_per_eV_per_atom_in_ranges_from_the_fermi_level": {"−1.5 to 0 eV": 1.61, "−0.3 to 0 eV": 1.05, "0 to 0.3 eV": 0.38, "0 to 1.5 eV": 0.36}, "shares_at_the_fermi_level_percent": {"Pd 4d": 68, "Sb 5p": 5, "Au 5d": 5, "Sb 5s": 4, "the rest": 17}, "states_at_the_fermi_level_per_eV_per_atom_of_its_element": {"Pd 4d": 0.44, "Au 5d": 0.2, "Sb 5s": 0.16, "Sb 5p": 0.21}}, "structure": {"cell": {"a": 5.632, "c": 4.618}, "sites": [["Pd", "3j", 0.5004, 0.4996, 0], ["Pd", "3k", 0.8333, 0.1667, 0.5], ["Au", "1a", 0, 0, 0], ["Sb", "1d", "1/3", "2/3", 0.5]], "relaxed_in": "r²SCAN", "starting_structure": "a calculated one from the Alexandria database"}, "ground_state": {"method": "r²SCAN", "program": "our DFT code", "energy_above_hull_meV_per_atom": 11, "magnetic_order": "none"}, "notes_on_the_results": {"notes": ["Within 1.5 eV of the Fermi level the density of states, per eV and atom and averaged over about 0.1 eV, is highest (2.14) at −1.15 eV. Within 1.5 eV of the Fermi level it is lowest (0.25) at the upper end of that range."]}, "run_times": {"this_property": ["Our DFT code, r²SCAN single point with density of states (8 atoms, 392 k-points, 14×14×14 k-mesh for the density of states): 46 s on 4 vCPUs (AMD EPYC)."]}}